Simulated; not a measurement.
{"formula": "C12H9InO6", "space_group": "Pmc2_1", "property": "one free layer's structure and bands, and the energy to peel it off the crystal", "method": {"name": "r²SCAN+rVV10, with HSE06 for the gap that is marked so", "program": "dft", "known_error": "In our tests its exfoliation energies lay within the wide scatter of measurements for three crystals and 35% under the one measurement for a fourth, the gaps of 11 monolayers were on average a fifth narrower than tunnelling spectra give on a substrate (which itself narrows them), and the ionisation energies of three dichalcogenides were within 0.15 eV of the usual values on a substrate, so that with the narrow gaps their affinities came out 0.4 to 0.6 eV too large, while wide-gap BN's ionisation energy was 1.5 eV too small. Those tests were all without HSE06."}, "notes": ["Energies are for each Å² that the layer has in the crystal.", "The layers touch through hydrogen atoms and may be held by hydrogen bonds, which hold none of the crystals in our tests.", "X lies along the layer's a, and Y along its b.", "The layer's values leave out spin–orbit coupling.", "The shortest contact between the crystal's layers is H–O.", "The layer was relaxed with about 14 Å of vacuum between its images, keeping its symmetry, and wasn't tested for distortions or unstable vibrations.", "The space group and the ground state are the bulk crystal's, as are the sizes of the errors in the later notes, though their warnings about the method hold for the layer too.", "The remaining notes are on the crystal's structure and ground state.", "The gap in r²SCAN+rVV10 is typically 20 to 30% too narrow, by our tests."], "caution": "Some of these results are doubtful; see the notes after them.", "values": {"exfoliation_energy_meV_per_Å2": null, "exfoliation_energy_without_relaxing_the_layer_meV_per_Å2": 36.1, "layer_band_gap_eV": null, "layer_spacing_in_the_crystal_Å": 6.9, "shortest_contact_between_layers_Å": 1.7}, "structure": {"free_layer": {"layer_group_in_its_standard_setting": "pm2_1b", "cell": {"a": 5.328, "b": 12.286, "gamma": 90.0}, "columns": ["element", "x", "y", "height_Å"], "atoms": [["In", 0.0286, 0.0, -1.536], ["In", 0.5286, 0.0, 1.536], ["H", 0.7983, 0.4006, -4.429], ["H", 0.7983, 0.5994, -4.429], ["H", 0.6095, 0.2274, -3.719], ["H", 0.6095, 0.7726, -3.719], ["H", 0.6332, 0.0612, -3.071], ["H", 0.6332, 0.9387, -3.071], ["H", 0.0358, 0.3971, -1.562], ["H", 0.0358, 0.6029, -1.562], ["H", 0.5547, 0.0, -0.964], ["H", 0.0547, 0.0, 0.964], ["H", 0.5358, 0.3971, 1.562], ["H", 0.5358, 0.6029, 1.562], ["H", 0.1332, 0.0612, 3.071], ["H", 0.1332, 0.9387, 3.071], ["H", 0.1095, 0.2274, 3.719], ["H", 0.1095, 0.7726, 3.719], ["H", 0.2983, 0.4006, 4.429], ["H", 0.2983, 0.5994, 4.429], ["C", 0.6323, 0.3999, -3.803], ["C", 0.6323, 0.6001, -3.803], ["C", 0.5276, 0.3037, -3.406], ["C", 0.5276, 0.6963, -3.406], ["C", 0.5269, 0.5, -3.4], ["C", 0.3103, 0.3025, -2.593], ["C", 0.3103, 0.6975, -2.593], ["C", 0.3079, 0.5, -2.569], ["C", 0.2007, 0.1962, -2.21], ["C", 0.2007, 0.8038, -2.21], ["C", 0.2027, 0.3991, -2.183], ["C", 0.2027, 0.6009, -2.183], ["C", 0.7027, 0.3991, 2.183], ["C", 0.7027, 0.6009, 2.183], ["C", 0.7007, 0.1962, 2.21], ["C", 0.7007, 0.8038, 2.21], ["C", 0.8079, 0.5, 2.569], ["C", 0.8103, 0.3025, 2.593], ["C", 0.8103, 0.6975, 2.593], ["C", 0.0269, 0.5, 3.4], ["C", 0.0276, 0.3037, 3.406], ["C", 0.0276, 0.6963, 3.406], ["C", 0.1323, 0.3999, 3.803], ["C", 0.1323, 0.6001, 3.803], ["O", 0.7486, 0.0, -3.218], ["O", 0.3268, 0.1095, -2.449], ["O", 0.3268, 0.8905, -2.449], ["O", 0.9872, 0.1881, -1.683], ["O", 0.9872, 0.8119, -1.683], ["O", 0.6962, 0.0, -0.365], ["O", 0.1962, 0.0, 0.365], ["O", 0.4872, 0.1881, 1.683], ["O", 0.4872, 0.8119, 1.683], ["O", 0.8268, 0.1095, 2.449], ["O", 0.8268, 0.8905, 2.449], ["O", 0.2486, 0.0, 3.218]], "relaxed_in": "r²SCAN+rVV10"}, "bulk_crystal": {"cell": {"a": 12.344, "b": 6.898, "c": 6.262}, "sites": [["In", "2a", 0, 0.1541, -0.0048], ["H", "2a", 0, 0.2246, 0.4117], ["H", "4c", 0.0619, 0.461, 0.6204], ["H", "4c", 0.2279, 0.3156, 0.4267], ["H", "4c", 0.3978, 0.1286, 0.9865], ["H", "4c", 0.4006, 0.3761, 0.2403], ["C", "2b", 0.5, 0.2146, 0.7207], ["C", "2b", 0.5, 0.2879, 0.5066], ["C", "4c", 0.1984, 0.205, 0.831], ["C", "4c", 0.3038, 0.2249, 0.721], ["C", "4c", 0.3043, 0.2922, 0.5075], ["C", "4c", 0.3997, 0.1832, 0.824], ["C", "4c", 0.4002, 0.323, 0.4033], ["O", "2a", 0, 0.1084, 0.3265], ["O", "2a", 0, 0.4713, 0.0546], ["O", "4c", 0.1127, 0.2535, 0.7286], ["O", "4c", 0.1896, 0.1451, 0.0199]], "relaxed_in": "r²SCAN+rVV10", "starting_structure": "a measured one from the Crystallography Open Database"}}, "ground_state": {"method": "r²SCAN+rVV10", "program": "dft", "energy_above_hull_meV_per_atom": 156, "magnetic_order": "none"}, "notes_on_the_results": {"notes": ["The state of the free layer is in doubt, since its cell was still changing at our limit on its steps. So the relaxed layer's figures are unreliable, and none is given as a value. Its structure is given as its runs left it.", "The layer changes its shape when it's freed, with atoms moving by up to 1.8 Å.", "The layer's gap comes out indirect, with its valence top at X and its conduction bottom at S, but by under 0.1 eV, too little for the method to settle.", "In HSE06, by the DFT code, at the same positions and without spin–orbit coupling, the layer's gap is 3.60 eV, direct or nearly so. The crystal's gap in HSE06 is 3.20 eV.", "The remaining notes are on the crystal's structure and ground state.", "The crystal's relaxation moved far from the starting structure."]}, "run_times": {"this_property": ["r²SCAN+rVV10 single point, 12 runs (56 atoms): from 11 s to 17 s (both of those: 32 k-points) on 16 vCPUs (AMD EPYC), summing to 2.9 min.", "r²SCAN+rVV10 relaxation in a fixed cell, 13 runs (56 atoms): from 20 s (8 k-points, cell with vacuum, 9 steps) to 55 s (8 k-points, cell with vacuum, 15 steps) on 16 vCPUs (AMD EPYC), summing to 8.0 min.", "r²SCAN+rVV10 single point with band energies, 2 runs (56 atoms, 10 k-points, cell with vacuum): 41 s (bands at 24 k-points) and 58 s (bands at 48 k-points) on 16 vCPUs (AMD EPYC).", "HSE06 single point with band energies (56 atoms, 4 k-points, bands at 2 k-points, cell with vacuum): 38 s on 32 vCPUs (AMD EPYC).", "HSE06 single point with band energies (56 atoms, 18 k-points, bands at 1 k-point): 37 s on 16 vCPUs (AMD EPYC).", "Together these used 3.8 vCPU-hours."]}}